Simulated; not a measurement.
{"material": "amorphous La₂Si₂O₇", "defect": "interstitial Li", "method": "These results are calculated by density functional theory, in the hybrid HSE06 unless a key names another functional. The film is modelled by 6 periodic cells, with no surface, which were chosen from 8 for a low energy, a wide gap and few dangling bonds. First the learned potential PET-MAD-S 1.6 quenched them from the melt at about 70 K/ps, with springs to keep hot anions from pairing. r²SCAN then aged each by keeping whichever of over 100 local disturbances lowered it, and r²SCAN+rVV10 relaxed it to zero stress. Plain r²SCAN then relaxed its atoms once more. Each site is a random hollow of a cell. The film only relaxes about the defect, and isn't melted or annealed with it, so an impurity that was there during growth may be bonded otherwise. The search can move the defect by a bond or more, and to another place at each charge. Our plane-wave PAW DFT code relaxed each charge at fixed volume and spin, first in r²SCAN (500 eV) from distorted starts and from the neighbouring charges' structures, and then in HSE06 (450 eV) from the best of those, at Γ. Spin–orbit coupling and zero-point motion are left out. Charged cells have Kumagai and Oba's correction, and vertical levels that of Gake et al., both in our own code, with the film's dielectric constants from perturbation theory in r²SCAN, at Γ in one to three of its cells.", "known_error": "In our tests, mostly on vacancies, H and main-group guests in oxides and nitrides, a site's thermodynamic level in HSE06 moved by 0.05 eV in VASP at the same structures (root mean square), by 0.2 in a cell four times as large, and by 0.2 with 60% more starts, which moved a mean of six sites by 0.1. Most hardly moved, and a few by 1 eV or more. Those starts moved HSE06's vertical levels by 0.4 eV, and formation energies in both HSE06 and r²SCAN by 0.2, apart from two sites in Si₃N₄. Where we compared them, HSE06's gaps of such cells lay from about 1.5 eV under measured ones (SiO₂ and AlN) to about 1 over (Nb₂O₅), so whether a level near an edge is in a real film's gap isn't settled.", "check_against_measurements": "In HSE06, eleven vertical levels in amorphous oxides were 0.9 eV from measured absorption, photoemission and detrapping energies (root mean square), which misses our bar of 0.6, though an absorption also has the attraction that these leave out. The error in a change was 1.2 eV, against 2.1 for predicting none. HSE06's thermodynamic levels in two silicate glasses failed against redox potentials in melts: under 80% of pairs were in order, and changes were worse than predicting none. A melt compensates each charge and these cells don't, and the errors follow the defect's charge, by about 1 eV for each unit.", "definitions": "A level is the Fermi level at which two relaxed charges are equal in energy, whatever barrier lies between them. A vertical level keeps the atoms of its first charge, and has no attraction between electron and hole. Each method's edges are its own highest filled and lowest empty levels of the same cell with nothing added. They can be tail states, and they and the film's own traps can lie on the miscoordinated atoms that a fast quench leaves. U is the level at which a charge gains an electron less that at which it loses one. It is given only at sites where every carrier is on or beside the defect, and the spin on the Li changes in both steps with no bond between anions made or broken, so its mean needn't be the difference of the mean levels. A carrier counts as spread if under about half of it lies in a sphere of 15 atoms' volume. So small a cell can't hold a shallow, hydrogen-like state. A state with no unpaired electron is spin-restricted. Each method has its own state of each charge, which is the lowest that it found, except that one with a spread carrier has to be 0.7 eV lower to count, and one with a carrier trapped elsewhere 0.5 eV. Charges that weren't tried can be lower, as the film itself can trap further carriers. A bond is any contact within 0.45 Å of the covalent radii's sum that no third atom bridges at over 80°. Formation energies have the Fermi level at the method's own valence edge, and exchange atoms with bcc Li. They leave out what the glass itself gained, where undoing the defect shows a gain. If the Li held all the change, its formal valence would be the charge.", "charges_tried": ["+1", "0"], "sites": 6, "levels": [{"charges": "+1/0", "above_valence_edge_in_hse06_ev": {"mean": 5.0, "standard_deviation": 0.4, "sites": 6}, "below_conduction_edge_in_hse06_ev": {"mean": 0.84, "standard_deviation": 0.2, "sites": 6}, "above_valence_edge_by_site_in_hse06_ev": [5.71, 5.06, 5.08, 4.72, 4.62, 4.8], "above_valence_edge_where_all_carriers_are_on_or_beside_the_defect_in_hse06_ev": {"mean": 5.71, "sites": 1}, "above_valence_edge_in_r2scan_ev": {"mean": 4.12, "standard_deviation": 0.38, "sites": 6}, "notes_on_hse06": ["At 5 of the 6 sites a carrier lies mainly on the film's atoms beyond the defect's first neighbours at charge 0, in a trap that the film has anyway or that the defect made."]}], "vertical_levels": [{"from_charge": "0", "to_charge": "+1", "above_valence_edge_in_hse06_ev": {"mean": 4.38, "sites": 1}, "below_conduction_edge_in_hse06_ev": {"mean": 1.78, "sites": 1}, "above_valence_edge_by_site_in_hse06_ev": [4.38, null, null, null, null, null], "notes_on_hse06": ["At 5 of the 6 sites there is no value, as a carrier lay away from the defect, the orbital nearest the gap wasn't the defect's, the changed state wasn't found on it, or a calculation failed. The mean leaves such sites out."]}], "states_in_hse06": [{"charge": "+1", "sites_where_it_is_the_lowest_of_the_charges_tried_somewhere_in_the_gap": 6, "sites_by_unpaired_electrons": {"0": 6}, "bonds_of_the_added_Li": {"O": {"mean_number": 4.0, "mean_length_angstrom": 1.99}}, "formation_energy_in_r2scan_ev": {"mean": -4.04, "standard_deviation": 0.41, "sites": 6}}, {"charge": "0", "sites_by_where_its_carriers_lie": {"some trapped elsewhere in the film": 5, "on or beside the defect": 1}, "sites_where_it_is_the_lowest_of_the_charges_tried_somewhere_in_the_gap": 6, "sites_by_unpaired_electrons": {"1": 6}, "sites_by_element_with_most_spin": {"La": 6}, "the_guests_spin_and_bonds_are_of": "the 1 of these sites with no carrier elsewhere", "spin_on_the_added_Li_where_the_state_has_unpaired_electrons": {"mean": 0.19, "sites": 1}, "bonds_of_the_added_Li": {"O": {"mean_number": 3.0, "mean_length_angstrom": 2.02}, "La": {"mean_number": 2.0, "mean_length_angstrom": 3.2}}, "formation_energy_in_r2scan_ev": {"mean": 0.08, "standard_deviation": 0.66, "sites": 6}}], "film": {"cells": 6, "atoms_in_a_cell": {"La": 20, "O": 70, "Si": 20}, "atoms_of_all_its_cells_by_number_of_bonds_in_r2scan": {"La": {"6": 12, "7": 42, "8": 59, "9": 7}, "O": {"2": 26, "3": 247, "4": 147}, "Si": {"4": 120}}, "density_in_r2scan_rvv10_g_per_cm3": 4.7, "static_dielectric_constant_in_r2scan": 13.55, "electronic_dielectric_constant_in_r2scan": 3.26, "gap_in_hse06_ev": 5.83, "gap_in_r2scan_ev": 4.61, "cells_found_to_trap_one_hole_stably_with_nothing_added_in_hse06": "6 of 6", "level_of_that_hole_above_valence_edge_in_hse06_ev": {"mean": 1.02, "standard_deviation": 0.19, "sites": 6}, "cells_found_to_trap_one_electron_stably_with_nothing_added_in_hse06": "6 of 6", "level_of_that_electron_above_valence_edge_in_hse06_ev": {"mean": 5.15, "standard_deviation": 0.28, "sites": 6}}, "run_times": ["a batch of r²SCAN relaxations in our DFT code, 52 runs (110 to 111 atoms): 13 to 835 s each on 16 vCPUs (AMD EPYC, Intel Xeon).", "a batch of HSE06 relaxations in our DFT code, 24 runs (110 to 111 atoms): 36 to 499 s each on 16 vCPUs (AMD EPYC).", "a batch of HSE06 single points in our DFT code (111 atoms): 42 s on 16 vCPUs (AMD EPYC)."]}